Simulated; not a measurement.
{"subject": "InAlP₂ with Ge on 12.5% of the In sites (1.4×10²¹ cm⁻³)", "series": ["Dopants on 12.5% of the In sites of InAlP₂ (1.4×10²¹ cm⁻³)", "Ge on In in InAlP₂"], "host": {"name": "InAlP₂", "space_group": "P-4m2", "conventional_vectors_ang": {"a": [0.0, -4.016, 0.0], "b": [4.016, 0.0, 0.0], "c": [0.0, 0.0, 5.694]}, "about": "Its lattice was relaxed beforehand in our DFT code, with r²SCAN. It's an ordered model of an alloy whose real crystals are usually disordered.", "conduction_edge_at": "M", "valence_edge_at": "Γ"}, "cell": {"about": "One neutral dopant in a periodic cell with the undoped lattice, so the dopants form an ordered array, all of them substitutional, with no pairs, clusters or compensating defects. It doesn't show whether so much can be dissolved, or how much of it would be active in a real sample. In particular, one neutral dopant can't form a negative DX centre by taking another's electron.", "formula": "In7Al8P16Ge", "nearest_dopants_apart_ang": 9.8, "vectors_ang": [[0.0, 8.033, 5.694], [8.033, 0.0, -5.694], [0.0, 8.033, -5.694]]}, "structure": {"method": "r²SCAN in VASP 6.6.1 (our patched build), on a k-mesh of 3×3×3, through Γ, with our own optimiser. PBEsol first relaxed 6 starts with no symmetry in a cell of 64 atoms: the dopant on its site, with its neighbours moved out or in, with a bond broken in either of two ways, and shaken. r²SCAN then relaxed the lowest few there, each with the symmetry that it nearly had, and the best once more with no symmetry and a bond stretched. The lowest, and up to three others that might be lower at this concentration, were then relaxed in this cell. A form with less symmetry is taken only if it's lower by about 0.03 eV. In r²SCAN, a dopant whose valence differs from the replaced atom's began with a moment, and unless one is given lost it, or was lower without it. A hybrid's own relaxation, which wasn't run, might trap a carrier that this leaves free.", "site": "In site, beside 4 P", "point_group": "-42m", "keeps_the_site's_symmetry": true, "dopant's_move_ang": 0.0, "bonds_ang": ["P 2.461", "P 2.461", "P 2.461", "P 2.461"], "the_replaced_atom's_bonds_ang": ["P 2.538", "P 2.538", "P 2.538", "P 2.538"], "atoms_near_the_dopant_ang": ["Ge 0.000 0.000 0.000", "P 0.000 1.938 1.517", "P -1.937 0.000 -1.517", "P 1.938 0.000 -1.517", "P 0.000 -1.938 1.517", "In 0.000 3.987 -0.009", "In 3.987 0.000 0.009", "In 0.000 -3.987 -0.009", "In -3.987 0.000 0.009", "Al 2.008 1.992 2.838", "Al -1.992 -2.008 -2.838", "Al 1.992 -2.008 -2.838", "Al -1.992 2.008 -2.838", "Al 1.992 2.008 -2.838", "Al -2.008 -1.992 2.838", "Al 2.008 -1.992 2.838", "Al -2.008 1.992 2.838"]}, "lattice_strain": {"method": "r²SCAN in VASP 6.6.1 (our patched build): the doped cell's stress, less the undoped cell's and corrected for the plane waves' cutoff and the forces left on its atoms, over the host's stiffness. This is the strain that would free the cell, to first order, averaged over the dopant's orientations. It includes the free carriers' own effect. The bands below are at the undoped lattice, and the gap's further change is the undoped host's under this strain, in r²SCAN.", "known_error": "Against measured lattices, for 17 dopants in Si, Ge, diamond, GaAs, GaSb and two oxides, the median error in the strain over the dopants' density was 0.25 Å³, or 9%, with every sign right, which passed our check. In those oxides, Nb's in SrTiO₃ was 1% too large, and Sn's in In₂O₃ 37% too small. It has no layered host.", "mean_linear_strain_percent": -0.27, "by_axis_percent": {"across c": -0.385, "along c": -0.04}, "linear_strain_over_the_dopants'_density_ang3": -1.98, "gap's_further_change_eV": -0.026}, "bands": {"method": "Each method is a self-consistent run in VASP 6.6.1 (our patched build) on the structure above, with a Gaussian smearing of 0.08 eV and no spin–orbit coupling. Our own script unfolds its orbitals by projecting them on the host's Bloch states. A doped cell's band edge is where most of the weight of the host's edge state has gone, so the dopant's own states may lie in the gap beyond it. Where the dopant splits degenerate states, an edge or valley is the mean of those that fold onto one k-point of the cell. Changes are from the same cell with no dopant, and an edge's own shift is against the mean potential at the cores of the host's atoms beyond the dopant's neighbours. A share on an atom is that of the weight within all the atoms' spheres. Carriers count as free where over half of their orbital (or 35%, if that gives a whole number of them) lies on the host's few states nearest the edge, or nearly all on its nearest dozen, and the edge itself holds some. Two filled orbitals that share one such state evenly count as one. The plane waves reach 430 eV, with the PAW files Al_GW, Ge_d_GW, In_d_GW and P_GW. Levels are from the doped cell's valence edge, and their ranges are over the k-points that were run. The dopant's own are the states with over a quarter of their weight on it, within the energies that were looked at. For these levels, an edge that isn't well defined is taken as the undoped cell's, aligned by the potential at the cores, or, in a cell with no free carriers or partly filled band, as its lowest empty level, if that is higher.", "known_error": "Which of a dopant's carriers are bound, and its own levels, weren't checked against measurements, and one dopant in a cell can't be a mixture of charge states. Mo on 6.25% of In₂O₃'s In sites has no free electrons here in HSE06, though measured Mo-doped films have 2 to 5×10²⁰ cm⁻³. In our tests on F in ZnO and Al in Si, a cutoff of 620 eV with finer grids moved the meta-GGAs' change of gap, Fermi level and mass by at most 1%. For Al in 54 atoms of Si, a finer k-mesh moved HSE06's by 3%, 1% and under 1%. The array's shape matters. For 147 dopants in two shapes of cell, scaled to one concentration, r²SCAN's change of gap differed by a median of 0.012 eV (28% of it), and for one in ten by over 0.04 eV, or more than its own size. ", "HSE06, a screened hybrid": {"k_mesh": "2×2×2, shifted off Γ", "spin": "It was started with a moment, and the array's moments are all parallel. An edge's level is the two spins' mean.", "outcome": "It gives no free carriers.", "moment_bohr_magnetons": {"cell": 1.0, "in_the_dopant's_sphere": 0.16, "in_its_neighbours'": 0.28}, "undoped_gap_eV": 2.265, "gap_change_eV": -0.037, "conduction_edge": {"shift_eV": -0.091, "weight_kept_percent": 97, "on_the_dopant_percent": 8.5, "minority_spin_over_majority_eV": 0.057}, "valence_edge": {"shift_eV": -0.053, "weight_kept_percent": 96, "on_the_dopant_percent": 0.8, "minority_spin_over_majority_eV": 0.03}, "gap_between_the_cell's_filled_and_empty_bands_at_the_k_points_run_eV": -0.012, "next_valleys": [{"band": "conduction", "at": "0.21 of the way from Γ to Z", "from_the_edge_when_undoped_eV": 0.136, "change_eV": null}, {"band": "conduction", "at": "R", "from_the_edge_when_undoped_eV": 0.327, "change_eV": null}], "impurity_bands_in_the_gap": [{"spin": "majority", "range_at_its_few_k_points_eV": [1.38, 1.91], "on_the_dopant_percent": 29, "on_its_neighbours_percent": 42, "can_hold_electrons": 1}], "dopant's_own_levels": [{"shell": "s", "spin": "majority", "range_at_its_few_k_points_eV": [1.65, 1.91], "on_the_dopant_percent": 29}], "energies_looked_at_eV": [-1.2, 4.4], "notes": ["The cell's own gap is negative, as its filled and empty bands overlap.", "Its k-mesh is too coarse to give a wide band's mean level or filling, and may part one such band into several entries."]}, "r²SCAN, a meta-GGA": {"k_mesh": "6×6×6, shifted off Γ", "spin": "It was started with a moment, and the array's moments are all parallel. An edge's level is the two spins' mean.", "outcome": "It gives no free carriers to the host's bands. The Fermi level lies in a partly filled band of the dopant's own making.", "moment_bohr_magnetons": {"cell": 0.75, "in_the_dopant's_sphere": 0.12, "in_its_neighbours'": 0.22}, "undoped_gap_eV": 1.92, "gap_change_eV": -0.043, "conduction_edge": {"shift_eV": -0.098, "weight_kept_percent": 96, "on_the_dopant_percent": 9.1, "minority_spin_over_majority_eV": 0.036}, "valence_edge": {"shift_eV": -0.055, "weight_kept_percent": 96, "on_the_dopant_percent": 0.7, "minority_spin_over_majority_eV": 0.023}, "next_valleys": [{"band": "conduction", "at": "0.21 of the way from Γ to Z", "from_the_edge_when_undoped_eV": 0.134, "change_eV": null}, {"band": "conduction", "at": "R", "from_the_edge_when_undoped_eV": 0.267, "change_eV": null}], "impurity_bands_in_the_gap": [{"spin": "majority", "mean_eV": 1.64, "range_eV": [1.23, 1.82], "filled_percent": 88, "on_the_dopant_percent": 27, "on_its_neighbours_percent": 42, "can_hold_electrons": 1}], "dopant's_own_levels": [{"shell": "s", "lies": "in the gap", "spin": "majority", "mean_eV": 1.66, "range_eV": [1.35, 1.82], "filled_percent": 87, "on_the_dopant_percent": 28}], "energies_looked_at_eV": [-1.1, 3.9]}, "TASK, a meta-GGA made for band gaps": {"k_mesh": "6×6×6, shifted off Γ", "spin": "It was started with a moment, and the array's moments are all parallel. An edge's level is the two spins' mean.", "outcome": "The dopant mixes so strongly with the host's conduction band that its electrons are neither clearly free nor clearly bound, so they are given no number, Fermi level or mass.", "moment_bohr_magnetons": {"cell": 0.89, "in_the_dopant's_sphere": 0.19, "in_its_neighbours'": 0.26}, "undoped_gap_eV": 2.321, "conduction_edge": {"note": "It isn't well defined, since the dopant spreads its weight over levels that lie well apart.", "split_in_the_majority_spin_between": [{"shift_eV": -0.771, "weight_percent": 53}, {"shift_eV": 0.271, "weight_percent": 37}, {"shift_eV": 0.929, "weight_percent": 8}]}, "valence_edge": {"shift_eV": -0.054, "weight_kept_percent": 96, "on_the_dopant_percent": 0.6, "minority_spin_over_majority_eV": 0.031}, "gap_between_the_cell's_filled_and_empty_bands_at_the_k_points_run_eV": -0.18, "next_valleys": [{"band": "conduction", "at": "0.21 of the way from Γ to Z", "from_the_edge_when_undoped_eV": 0.366, "change_eV": null}, {"band": "conduction", "at": "R", "from_the_edge_when_undoped_eV": 0.37, "change_eV": null}], "impurity_bands_in_the_gap": [{"spin": "majority", "mean_eV": 1.93, "range_eV": [1.55, 2.08], "filled_percent": 94, "on_the_dopant_percent": 29, "on_its_neighbours_percent": 45, "can_hold_electrons": 1}, {"spin": "minority", "mean_eV": 2.3, "range_eV": [1.9, 2.47], "filled_percent": 6, "on_the_dopant_percent": 28, "on_its_neighbours_percent": 42, "can_hold_electrons": 1}], "dopant's_own_levels": [{"shell": "s", "lies": "in the gap", "spin": "majority", "mean_eV": 1.93, "range_eV": [1.66, 2.08], "filled_percent": 94, "on_the_dopant_percent": 29}, {"shell": "s", "lies": "in the gap", "spin": "minority", "mean_eV": 2.32, "range_eV": [2.01, 2.47], "filled_percent": 3, "on_the_dopant_percent": 29}], "energies_looked_at_eV": [-1.2, 4.6], "notes": ["The cell's own gap is negative, as its filled and empty bands overlap.", "This method puts another state lowest at the conduction edge's k-point than the others do, so its edge and its change of gap are that state's."]}, "LAK, a meta-GGA made for gaps and bonding": {"k_mesh": "6×6×6, shifted off Γ", "spin": "It was started with a moment, and the array's moments are all parallel. An edge's level is the two spins' mean.", "outcome": "It gives no free carriers.", "moment_bohr_magnetons": {"cell": 0.94, "in_the_dopant's_sphere": 0.18, "in_its_neighbours'": 0.28}, "undoped_gap_eV": 2.325, "gap_change_eV": -0.05, "conduction_edge": {"shift_eV": -0.103, "weight_kept_percent": 96, "on_the_dopant_percent": 9.7, "minority_spin_over_majority_eV": 0.055}, "valence_edge": {"shift_eV": -0.052, "weight_kept_percent": 96, "on_the_dopant_percent": 0.7, "minority_spin_over_majority_eV": 0.029}, "gap_between_the_cell's_filled_and_empty_bands_at_the_k_points_run_eV": -0.122, "next_valleys": [{"band": "conduction", "at": "0.21 of the way from Γ to Z", "from_the_edge_when_undoped_eV": 0.137, "change_eV": null}, {"band": "conduction", "at": "R", "from_the_edge_when_undoped_eV": 0.324, "change_eV": null}], "impurity_bands_in_the_gap": [{"spin": "majority", "mean_eV": 1.87, "range_eV": [1.51, 2.02], "filled_percent": 97, "on_the_dopant_percent": 28, "on_its_neighbours_percent": 44, "can_hold_electrons": 1}], "dopant's_own_levels": [{"shell": "s", "lies": "in the gap", "spin": "majority", "mean_eV": 1.87, "range_eV": [1.61, 2.02], "filled_percent": 97, "on_the_dopant_percent": 28}], "energies_looked_at_eV": [-1.1, 4.2], "notes": ["The cell's own gap is negative, as its filled and empty bands overlap."]}, "agreement": "The methods that give one agree on the number of free carriers. At the undoped lattice the gap narrows in HSE06, r²SCAN and LAK."}, "run_times": ["PBEsol relaxation of a doped cell in VASP, 6 runs (64 atoms): 240 to 626 s each on 8 vCPUs (AMD EPYC, Intel Xeon).", "r²SCAN relaxation of a doped cell in VASP, 2 runs (64 atoms): 1,907 to 7,481 s each on 32 vCPUs (Intel Xeon).", "r²SCAN relaxation of a doped cell in VASP (32 atoms): 928 s on 16 vCPUs (AMD EPYC).", "r²SCAN stress of the doped cell in VASP (32 atoms): 900 s on 32 vCPUs (AMD EPYC).", "r²SCAN stress of the undoped cell in VASP (32 atoms): 603 s on 32 vCPUs (AMD EPYC).", "r²SCAN bands of the doped cell in VASP (32 atoms): 1,476 s on 32 vCPUs (AMD EPYC).", "r²SCAN bands of the undoped cell in VASP (32 atoms): 550 s on 32 vCPUs (Intel Xeon).", "TASK bands of the doped cell in VASP (32 atoms): 1,218 s on 32 vCPUs (Intel Xeon).", "TASK bands of the undoped cell in VASP (32 atoms): 669 s on 32 vCPUs (AMD EPYC).", "LAK bands of the doped cell in VASP (32 atoms): 735 s on 32 vCPUs (AMD EPYC).", "LAK bands of the undoped cell in VASP (32 atoms): 676 s on 32 vCPUs (AMD EPYC).", "HSE06 bands of the doped cell in VASP (32 atoms): 2,259 s on 32 vCPUs (AMD EPYC).", "HSE06 bands of the undoped cell in VASP (32 atoms): 1,160 s on 32 vCPUs (Intel Xeon).", "HSE06 bands of the undoped cell with carriers in a uniform background in VASP (32 atoms): 1,024 s on 32 vCPUs (AMD EPYC)."]}